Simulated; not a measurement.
{"formula": "HgNiCl5", "space_group": "C2/c", "property": "relaxed structure and formation energy", "method": {"name": "r²SCAN+U+rVV10 (U = 2.4 eV on Ni)", "program": "dft", "known_error": "On oxides and halides with a U in our tests, it missed measured formation enthalpies by 0.03 eV per atom and volumes by 2% on average. Its competing phases and elements may have used any of our builds. Put on one zero, their energies agreed within 0.13 meV per atom in nine of ten, but about one magnetic run in fifty ended in another state."}, "notes": ["A learned potential took the relaxation's first steps, and DFT finished it. No distortion of lower symmetry was looked for, except any that an order of spins or orbitals brings, so the crystal may be unstable against one.", "The values with spin–orbit coupling rest on a further run, with no atom moved and the spins started along c. All the others leave it out.", "The hull is built from a list of measured and predicted phases of these elements, in the same method. Most of those were relaxed by a learned potential and then loosely by DFT, which in a few left the potential's cell as it was.", "The energies of the metals with a U, and of O₂, F₂ and Cl₂, each have a shift that is fitted to measured formation enthalpies.", "A label such as Cl1 counts that element's sites, in the structure's order.", "The formation energy is relative to solid Hg, Ni's fitted energy and Cl₂'s fitted energy.", "Our list of phases has no other structure of this formula, so none was compared.", "In our tests on five chlorides and bromides, the gap in r²SCAN with a U was up to 1.5 eV too narrow.", "r²SCAN+U+rVV10 can choose the wrong magnetic order, or give one to a crystal that really has none."], "caution": "Some of these results are doubtful; see the notes after them.", "values": {"formation_energy_eV_per_atom": -0.631, "energy_above_hull_meV_per_atom": 144, "band_gap_eV": 0.38, "gap_is_direct": true, "least_direct_gap_eV": 0.38, "density_g_per_cm3": 4.53, "volume_Å3_per_atom": 22.85, "magnetic_order": "antiferromagnetic", "kind_of_order_is_decided_in_this_method": true, "net_moment_μB_per_formula_unit": 0.0, "formation_energy_with_spin_orbit_eV_per_atom": -0.627, "band_gap_with_spin_orbit_eV": 0.35, "dimensions_of_bonding": 3, "is_polar": false, "nearest_neighbours_Å": {"Ni–Cl": 2.21, "Hg–Cl": 2.51}, "neighbours": {"Hg": "5 Cl (1 at 2.51, 2 at 2.60 and 2 at 2.71 Å)", "Ni": "6 Cl (4 at 2.21 and 2 at 2.68 Å) [NiCl₆ octahedron, uneven bonds]", "Cl1": "1 Hg at 2.51 Å and 2 Ni at 2.68 Å", "Cl2": "1 Ni at 2.21 Å and 1 Hg at 2.60 Å (Ni–Cl–Hg 115°)", "Cl3": "1 Ni at 2.21 Å and 1 Hg at 2.71 Å (Ni–Cl–Hg 96°)"}, "shortest_distances_of_other_pairs_Å": {"Hg–Ni": 3.67}, "lowest_mixture_of_other_formulas": [{"formula": "HgCl2", "space_group": "Pnma", "share_of_atoms": 0.429, "formation_energy_eV_per_atom": -0.77, "structure_is_from": "the Materials Project"}, {"formula": "NiCl2", "space_group": "R-3m", "share_of_atoms": 0.429, "formation_energy_eV_per_atom": -1.039, "structure_is_from": "the Materials Project"}, {"formula": "Cl2", "share_of_atoms": 0.143}], "energy_above_that_mixture_meV_per_atom": 144}, "structure": {"cell": {"a": 9.118, "b": 7.851, "c": 9.496, "beta": 109.76}, "sites": [["Hg", "4e", 0, 0.0688, 0.25], ["Ni", "4c", 0.25, 0.25, 0], ["Cl", "4e", 0, 0.7495, 0.25], ["Cl", "8f", 0.1, 0.323, 0.1312], ["Cl", "8f", 0.2122, -0.0245, 0.0276]], "relaxed_in": "r²SCAN+U+rVV10 (U = 2.4 eV on Ni)", "before_relaxation": {"source": "a calculated one from the Alexandria database", "space_group": "C2/c", "cell": {"a": 9.092, "b": 9.333, "c": 9.246, "beta": 114.1}, "sites": [["Hg", "4e", 0, 0.0525, 0.25], ["Ni", "4c", 0.25, 0.25, 0], ["Cl", "4e", 0, 0.7626, 0.25], ["Cl", "8f", 0.1014, 0.2782, 0.1381], ["Cl", "8f", 0.2421, 0.0135, 0.0206]]}}, "notes_on_the_results": {"notes": ["The crystal's relaxation moved far from the starting structure.", "Through its 5 Cl, Hg shares edges with 2 Ni, and corners with 2 Ni. Through its 6 Cl, Ni shares edges with 2 Hg, and corners with 2 Hg and 2 Ni (Ni–Cl–Ni 180°).", "Occupations of the d shells' natural orbitals, out of 1 for each spin, with U = 2.4 eV on Ni: Ni, majority 1.00 × 3, 0.99, 0.75 and minority 1.00 × 2, 0.99, 0.41, 0.19.", "The electrons with a U may settle in several states, and this is the lowest that a search found in this cell.", "The band gap is direct, at the zone-boundary point k = (1, 0, 0). Here k is in the reciprocal axes of the conventional cell.", "Spin–orbit coupling changes the gap by at most a third, and on average narrows the direct gaps by under a third of the least one, so the bands are taken not to be inverted by it."]}, "run_times": {"relaxation_and_ground_state": ["The learned potential PET-OMat, first guess at the structure, which DFT may not use (14 atoms): 7 s on 4 vCPUs (AMD EPYC).", "r²SCAN+U+rVV10 single point, 7 runs (14 atoms): from 12 s (18 k-points, spin-polarised, light settings) to 37 s (32 k-points, spin-polarised) on 4 vCPUs (Intel Xeon), summing to 2.6 min.", "r²SCAN+U+rVV10 single point, 17 runs (spin-polarised): from 8 s (14 atoms, 72 k-points, light settings) to 40 s (14 atoms, 300 k-points) on 16 vCPUs (Intel Xeon), summing to 6.5 min.", "r²SCAN+U+rVV10 search for the lowest filling of the orbitals, 3 runs (14 atoms, 9 k-points, spin-polarised, light settings): 30 s to 1.8 min each on 4 vCPUs (Intel Xeon), summing to 3.7 min.", "r²SCAN+U+rVV10 relaxation, 3 runs (14 atoms, spin-polarised): from 21 s (120 k-points, 2 steps) to 72 s (128 k-points, 9 steps) on 16 vCPUs (Intel Xeon), summing to 2.3 min.", "r²SCAN+U+rVV10 single point with band energies, 4 runs (14 atoms, spin-polarised): from 13 s (48 k-points, bands at 17 k-points) to 48 s (128 k-points, bands at 52 k-points) on 16 vCPUs (Intel Xeon), summing to 2.2 min.", "r²SCAN+U+rVV10+SOC single point with band energies, 2 runs (14 atoms, 48 k-points): 45 s (with a search for the band edges over many further k-points) and 62 s (bands at 17 k-points) on 16 vCPUs (Intel Xeon).", "Together these used 3.8 vCPU-hours."]}}